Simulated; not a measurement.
{"formula": "Tl2SnCl6", "space_group": "Fm-3m", "property": "Seebeck coefficient against doping and temperature", "of": {"carriers": "holes"}, "method": {"name": "Boltzmann equation at a constant relaxation time, on r²SCAN's bands with spin–orbit coupling and without rVV10", "program": "The DFT code and BoltzTraP2 26.3.1", "known_error": "In our only tests with gaps over 1 eV in r²SCAN, on three oxides and TiCoSb, whose gaps reach 2.2 eV, it fell short of all 14 measured coefficients, typically by a third."}, "notes": ["BoltzTraP2 interpolated the bands from 63 k-points that symmetry leaves distinct, and misses further points near the edges by about 1 meV.", "Each mass is that of one parabolic band with as many holes and the same conductivity or Seebeck coefficient.", "While one sign of carrier conducts, the coefficient depends on how the relaxation time changes with energy, and not on its length. The second set of values has scattering in proportion to the density of states, which in doped crystals missed measurements by more, nearly always falling short, and sometimes had the wrong sign.", "Doping only moves the Fermi level in the static crystal's bands, which is crude at 10²¹ per cm³. Phonon drag and polarons are left out, and whether the crystal can be so doped or so heated isn't calculated.", "The remaining notes are on the crystal's structure and ground state.", "Without spin–orbit coupling, the gap in r²SCAN+rVV10 of a halide of Tl or Pb is typically about 10% too narrow."], "caution": "Some of these results are doubtful; see the notes after them.", "structure": {"cell": {"a": 9.87}, "sites": [["Tl", "8c", 0.25, 0.25, 0.25], ["Sn", "4a", 0, 0, 0], ["Cl", "24e", 0.247, 0, 0]], "relaxed_in": "r²SCAN+rVV10", "starting_structure": "a measured one from the Crystallography Open Database"}, "values": {"net_doping_per_cm3": [1e+18, 1e+19, 1e+20, 1e+21], "seebeck_coefficient_microvolt_per_K": {"300 K": [742, 544, 347, 157], "600 K": [807, 609, 411, 214], "900 K": [840, 641, 443, 245]}, "seebeck_coefficient_with_scattering_by_density_of_states_microvolt_per_K": {"300 K": [665, 468, 279, 125], "600 K": [766, 568, 371, 180], "900 K": [808, 609, 411, 215]}, "conductivity_over_relaxation_time_1e18_per_ohm_m_s": {"300 K": [0.017, 0.17, 1.7, 16], "600 K": [0.015, 0.15, 1.5, 14], "900 K": [0.012, 0.12, 1.2, 11]}, "fermi_level_below_the_valence_band_top_eV": {"300 K": [-0.15, -0.09, -0.03, 0.04], "600 K": [-0.37, -0.25, -0.13, 0.0], "900 K": [-0.6, -0.42, -0.24, -0.05]}, "conductivity_mass_in_electron_masses": {"300 K": [1.6, 1.6, 1.6, 1.7], "600 K": [1.9, 1.9, 1.9, 2.0], "900 K": [2.3, 2.3, 2.4, 2.5]}, "seebeck_mass_in_electron_masses": {"300 K": [6.8, 6.8, 6.8, 6.5], "600 K": [5.7, 5.7, 5.7, 5.4], "900 K": [4.9, 4.9, 4.9, 4.7]}, "highest_power_factor_over_relaxation_time_1e10_W_per_m_K2_s": {"300 K": 41, "600 K": 64, "900 K": 69}, "doping_at_that_power_factor_per_cm3": {"300 K": 9e+20, "600 K": 1e+21, "900 K": 1e+21}, "seebeck_coefficient_at_that_power_factor_microvolt_per_K": {"300 K": 163, "600 K": 214, "900 K": 245}, "gap_of_these_bands_eV": 2.83}, "ground_state": {"method": "r²SCAN+rVV10", "program": "dft", "energy_above_hull_meV_per_atom": 0, "magnetic_order": "none"}, "notes_on_the_results": {"notes": ["The bands have a gap of 2.83 eV, against a gap of 2.84 eV without spin–orbit coupling.", "Within 0.3 eV of their top, the valence bands have maxima at X (3 valleys), at Γ (one valley, shared by 2 bands, 0.02 eV lower), at X (3 valleys, 0.03 eV lower) and at Γ (one valley, 0.09 eV lower). Valleys with a barrier of under 15 meV between them count as one.", "The highest power factor is sought among the dopings of 10¹⁷ to 10²¹ per cm³ that give the coefficient the carriers' own sign, and leave the Fermi level within 0.5 eV of the gap. At 600 and 900 K it is still rising at one of those limits."]}, "run_times": {"this_property": ["r²SCAN single point, 2 runs (9 atoms): 7 s (4×4×4 k-mesh) and 8 s (6×6×6 k-mesh) on 4 vCPUs (AMD EPYC).", "r²SCAN single point with band energies, 2 runs (9 atoms, 4×4×4 k-mesh): 6 s (bands at 5 k-points) and 8 s (bands at 20 k-points) on 4 vCPUs (AMD EPYC).", "r²SCAN+SOC single point with band energies, 2 runs (9 atoms, 4×4×4 k-mesh): 8 s (bands at 16 k-points) and 14 s (bands at 68 k-points) on 16 vCPUs (AMD EPYC).", "r²SCAN+SOC single point with band energies (9 atoms, 4×4×4 k-mesh, bands at 7 k-points): 13 s on 4 vCPUs (AMD EPYC).", "BoltzTraP2, band interpolation and Boltzmann transport (9 atoms, 12 bands, 63 irreducible k-points): 8 s on 4 vCPUs (AMD EPYC).", "BoltzTraP2, band interpolation and search for valleys (9 atoms, 12 bands, 63 irreducible k-points): 3 s on 4 vCPUs (AMD EPYC).", "Together these used 9.4 vCPU-minutes."]}}